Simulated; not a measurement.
{"formula": "SrBiS2F", "space_group": "P4/nmm", "property": "refractive index and optical absorption", "method": {"name": "r²SCAN+rVV10 by independent particles, moved to HSE06's gap, without excitons, local fields, phonons or spin–orbit coupling", "program": "dft", "known_error": "In our test on PbTe, whose gap spin–orbit coupling nearly closes, this method falsely made it a solar cell of 28% efficiency."}, "notes": ["Local fields would lower the index and the absorption most for light polarised perpendicular to its layers. In our tests on four layered semiconductors, that index less the one within the layers was 0.2 to 0.6 too high, so a large birefringence may be half the real one, and a small one many times too small or of the wrong sign. If p, d or f levels of Bi form a band edge, spin–orbit coupling mixes them, which can shrink the spread between polarisations.", "The onsets share the error of HSE06's gap. In our tests on 56 compounds of Tl, Pb or Bi, HSE06 without spin–orbit coupling missed the measured gap by 0.5 eV on average, and was usually too wide.", "Coordinates of k are in the reciprocal axes of the conventional cell.", "The remaining notes are on the crystal's structure and ground state.", "The ground state's two gaps alone don't show whether spin–orbit coupling has inverted the bands.", "Without spin–orbit coupling, the gap in r²SCAN+rVV10 of a compound of Pb, Bi or Po can be far wider than the real one, as it is in PbTe and Bi₂Te₃.", "With spin–orbit coupling a gap in r²SCAN+rVV10 is usually too narrow, unless the bands are inverted, so it needn't be nearer the real one than the gap without."], "caution": "Some of these results are doubtful; see the notes after them.", "values": {"refractive_index_at_long_wavelengths": 3.18, "electronic_permittivity": 10.3, "refractive_index_at_589_nm": 3.88, "refractive_index_at_589_nm_by_polarisation": {"across c": 4.42, "along c": 2.8}, "birefringence_at_long_wavelengths": 0.975, "birefringence_at_589_nm": 1.617, "abbe_number": null, "onset_of_direct_absorption_at_1_per_μm_eV": 1.22, "onset_above_band_gap_eV": 0.0, "onset_of_direct_absorption_at_10_per_μm_eV": 1.82, "direct_absorption_at_589_nm_per_μm": 26, "efficiency_of_an_ideal_solar_cell_0.5_μm_thick_by_direct_absorption_percent": 33.0}, "structure": {"origin_choice": 2, "cell": {"a": 4.03, "c": 13.905}, "sites": [["Sr", "2c", 0.25, 0.25, 0.1031], ["Bi", "2c", 0.25, 0.25, 0.6315], ["S", "2c", 0.25, 0.25, 0.3892], ["S", "2c", 0.25, 0.25, 0.81], ["F", "2a", 0.75, 0.25, 0]], "relaxed_in": "r²SCAN+rVV10", "starting_structure": "a measured one from the Crystallography Open Database"}, "measured": ["The measured optical gap is 1.07 eV, at an unstated temperature, by optical absorption, on a powder, taken here to be of the form with space group P4/nmm (Chen et al., Inorganic Chemistry, 2022).", "A measured optical gap includes the effect of vibrations, which usually narrow it, by as much as 1 eV in the widest gaps. The exciton's binding lowers it too, and only some calculations include that. It can lie above a calculated one where the gap is indirect or forbidden, or where it is read from a Tauc plot, which depends on the kind of transition that is assumed."], "ground_state": {"method": "r²SCAN+rVV10", "program": "dft", "energy_above_hull_meV_per_atom": 0, "magnetic_order": "none"}, "notes_on_the_results": {"notes": ["Spin–orbit coupling takes much of HSE06's gap, so this spectrum, which lacks it, may be far from the real one.", "Every transition is moved up by 0.22 eV, which makes the least direct gap 1.22 eV, as in HSE06. That is also its band gap.", "The transition across r²SCAN+rVV10's least direct gap, at a point near k = (0.48, 0, 0), is allowed: its Kane energy 2|p|²/m is 1.9 eV, as a mean over polarisations (2.9 across c and 0.00 along c).", "Some polarisation reaches 1 per μm at 1.22 eV, and at 2.31 eV all of them do, a spread of 1.09 eV. By axis, it is first reached at 1.22 eV across c and 2.31 eV along c.", "Up to 8 eV, the mean ε₂, smoothed, has peaks of 14 at 2.4 eV, 13 at 2.9 eV, 8.1 at 5.2 eV and 5.7 at 7.0 eV.", "Light of 589 nm lies above the direct gap, so the index there is the real part of a complex one, which we haven't tested and which can change fast with the wavelength. The mean index doesn't rise from 656 nm to 486, where it is 4.18 and 3.06, so it has no Abbe number.", "The mean indices, the absorption, its onsets and the efficiency are from n and k averaged over the three principal polarisations, whose permittivities are the eigenvalues of the complex tensor. The electronic permittivity is the mean of those eigenvalues in the static limit, and so needn't be the mean index squared. At 589 nm the three polarisations have indices of 2.80, 4.42 and 4.42, and coefficients 4πk/λ of 0.32, 39 and 39 per μm. Where the polarisations differ much, a real film or powder can be far from their mean, depending on its grains' size and orientation.", "Sunlight (AM1.5G) offers 38.9 mA/cm² above the band gap of 1.22 eV, of which a film 500 nm thick on a mirror, with no reflection at its front, absorbs 38.6. With only the radiative loss of a perfect absorber with that gap, a film's efficiency would be 33.0%.", "Spin–orbit coupling, which is left out, narrows the least direct gap by 0.53 eV, and may move the onsets by as much. A solar cell's efficiency could be far from this one."]}, "run_times": {"this_property": ["HSE06 single point with band energies (10 atoms, 98 k-points, bands at 1 k-point): 57 s on 16 vCPUs (AMD EPYC).", "r²SCAN+rVV10 single point with independent-particle optics, 2 runs (10 atoms, 72 k-points): 11 s (1 k-point for the optics, 25 empty bands) and 75 s (53 empty bands) on 4 vCPUs (AMD EPYC).", "Together these used 21 vCPU-minutes."]}}